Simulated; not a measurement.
{"formula": "ScHf2Co", "space_group": "Cmcm", "property": "Bader charges", "method": {"name": "r²SCAN, with Bader's analysis of the density", "program": "our DFT code", "known_error": "In our tests on over 100 crystals, our DFT code's and VASP's mean charges of an element differed by 0.01 e in the median, and by about 0.3 e at most, in perchlorates, where our DFT code's match a calculation with all the electrons."}, "notes": ["A Bader charge is not an oxidation state: in a salt it's usually smaller, and in an alloy it also counts how the atoms share the space.", "Our own script averages the atoms' charges, and gives any maximum of the density on a bond between two like atoms of a non-metal or metalloid to those atoms.", "Electrons between the atoms, as in an electride, count as an atom's unless the density has a maximum there.", "The values leave out spin–orbit coupling.", "The remaining notes are on the crystal's structure and ground state.", "r²SCAN puts the magnetic metals Cr, Fe and Co too low in energy beside many of their compounds, so one that has been made can seem unstable, most of all where that element is among its competing phases."], "caution": "The crystal's structure or ground state is in some doubt; see the notes after the results.", "values": {"mean_charges_e": {"Sc": 1.33, "Hf": 0.51, "Co": -2.35}, "mean_basin_volumes_Å3": {"Sc": 13.1, "Hf": 20.7, "Co": 23.7}}, "structure": {"cell": {"a": 4.321, "b": 10.669, "c": 6.797}, "sites": [["Sc", "4c", 0, 0.0485, 0.25], ["Hf", "8f", 0, 0.3512, 0.0363], ["Co", "4c", 0, 0.7992, 0.25]], "relaxed_in": "r²SCAN", "starting_structure": "a calculated one from the Alexandria database"}, "ground_state": {"method": "r²SCAN", "program": "our DFT code", "energy_above_hull_meV_per_atom": 124, "magnetic_order": "ferromagnetic", "kind_of_order_is_decided_in_this_method": false}, "notes_on_the_results": {"notes": ["The remaining notes are on the crystal's structure and ground state.", "The magnetic order is undecided, since the lowest states are too close to rank with confidence. DFT often gives a metal weak moments that the real one lacks, so this one's may not be real."]}, "run_times": {"this_property": ["Our DFT code, r²SCAN single point with Bader charges (8 atoms, 576 k-points, spin-polarised): 73 s on 16 vCPUs (Intel Xeon)."]}}